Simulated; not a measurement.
{"material": "amorphous SiO₂/largely crystalline HfO₂ with an oxide layer of 75% La and 25% Sm", "family": "dipole layers between amorphous silica and largely crystalline hafnia", "design": {"dopant": "La", "codopant": "Sm", "share": 25}, "added_cations_1e14_per_cm2": {"La": 5.44, "Sm": 1.81}, "method": "Learned potentials made this structure. NEP89 quenched the two films, and PET-MAD relaxed them, and then, with every mass set to 25 u, melted the middle of the stack at 5000 K, held it at 3200 K for 4.5 ps, cooled it to 1400 K in 9 ps and then to 100 K, and relaxed it. r²SCAN in our DFT code at 500 eV (PAW, Γ point, dipole correction) then relaxed it for up to 12 steps, towards 0.12 eV/Å. Atoms tagged 0 stayed where the potentials put them, and those tagged 2 moved as one body. The undoped stacks' and crystalline oxides' values were calculated beforehand in our DFT code, with the same PAW files. A threshold shift is the vacuum step of a blank, which is the same stack with a layer of HfO₂, less this stack's. The learned potential is poor for open 4f shells, so it melted Y in place of Sm, and only the DFT relaxation tells the two apart. There Sm is trivalent, with its 4f electrons held in the core, so their levels are left out of the gap.", "check_against_measurements": "This method missed its check: for six elements, differences between mean shifts were 0.32 V off, where 0.25 was allowed and predicting no change gives 0.44. That supports a large change's direction, and not its size. The other quantities are unchecked. No measured shift was compared for Sm.", "limits": "There is no silicon channel, gate metal or fixed charge, and the layer was put at the interface by hand. The potentials have no explicit long-range electrostatics. PET-MAD's energies favour large dipoles more than r²SCAN's do, so it probably exaggerates differences between layers. The slab's free faces can set its gap. The melt's height is fixed by an assumed volume for each oxide, which the added thickness mostly repeats.", "note": "This is one small glass. Its step scatters from glass to glass by 0.6 to 1.2 V, depending on the layer, so only the mean of many is a prediction. A state's shares are as our DFT code divides it among the atoms, and another division would give other shares.", "caution": "Some of these results are doubtful; see the notes after them.", "zero_of_the_shifts": "The blank only adds HfO₂ to HfO₂, which should shift nothing, yet its vacuum step lies 0.26 ± 0.05 V from that of the stack with no layer, for an unknown cause. So the zero of these shifts is unsure by about that much, and those from the blank were mostly more negative than the measured ones.", "threshold_shift_of_all_cells_V": {"mean": -0.629, "standard_error": 0.072, "cells": 127, "mean_from_the_stack_with_no_layer": -0.373}, "r2SCAN": {"vacuum_step_hafnia_less_silica_eV": -0.463, "slab_gap_eV": 4.433, "highest_filled_state_shares": {"O": 0.95, "Si": 0.0, "Hf": 0.05, "La": 0.0, "Sm": 0.0}, "lowest_empty_state_shares": {"O": 0.49, "Si": 0.08, "Hf": 0.03, "La": 0.38, "Sm": 0.02}, "threshold_shift_V": -0.965, "largest_force_left_eV_per_angstrom": 0.099, "dopants": {"La": {"effective_coordination_number": 5.27, "oxygen_bond_angstrom": 2.42, "share_of_its_oxygens_on_Si": 0.52, "share_of_its_oxygens_on_Hf": 0.48}, "Sm": {"effective_coordination_number": 5.01, "oxygen_bond_angstrom": 2.293, "share_of_its_oxygens_on_Si": 0.64, "share_of_its_oxygens_on_Hf": 0.36}}, "Si_O_Si_bridges": 41, "oxygens_on_one_Si": 14, "O_O_bonds": 0}, "structure_from_the_learned_potentials": {"cell_angstrom": [10.5, 10.5, 29.0], "elements": "O Si Si Si O O O Si O O O Si Si O Si O Si Si Si O Si O O Si O O O Si Si O O O O O Si O O Si O O Si O O O O Si O O Si O O O O Si O Si O O O Si Si O O Si O O O O O O O O O O O O O O O Hf O O O Hf O O O Hf O O Hf O Hf O O O O Hf O O O Hf O O Hf O O Hf Hf Hf O O O Hf O Hf O O O O O Hf Hf Hf Hf O O O Hf Hf O O Hf O O O Hf Hf Hf O Hf O O O O O La O O O La O O La La La La O O O Sm Sm O O", "tags": "00111100000110111001000110100110001110100111110011010100111110001101111012212111111212121221211121122221122121122121221212122111122212221121222111111111111111111111", "positions_angstrom": [[3.377, 3.662, 5.758], [4.443, 4.417, 6.741], [7.157, 6.564, 8.906], [8.944, 9.598, 15.708], [6.217, 5.272, 12.799], [2.399, 3.569, 10.26], [4.053, 10.207, 8.206], [3.452, 9.07, 7.203], [10.32, 10.194, 5.571], [0.429, 7.787, 6.854], [9.6, 4.135, 7.069], [2.751, 9.009, 11.897], [5.531, 8.915, 12.012], [0.727, 4.237, 5.114], [7.81, 2.564, 12.681], [5.375, 10.051, 10.777], [0.535, 7.059, 11.135], [1.226, 7.245, 8.203], [0.24, 4.218, 8.188], [2.966, 7.562, 15.444], [5.361, 7.169, 6.686], [0.87, 9.965, 8.026], [9.397, 2.346, 5.08], [8.35, 8.052, 11.069], [0.284, 0.842, 10.302], [4.699, 8.564, 6.299], [8.724, 1.376, 11.936], [9.644, 3.925, 5.482], [10.428, 0.563, 8.701], [2.812, 9.892, 10.501], [8.82, 0.244, 9.173], [4.219, 6.012, 6.619], [7.773, 5.666, 7.713], [6.551, 6.678, 5.694], [4.122, 0.076, 9.809], [4.877, 3.963, 10.861], [10.37, 3.757, 9.68], [0.819, 9.331, 6.526], [6.549, 1.966, 13.49], [2.749, 7.837, 8.041], [1.814, 3.294, 5.96], [6.707, 5.652, 10.141], [9.461, 7.016, 11.726], [4.112, 8.088, 11.902], [8.655, 3.345, 13.838], [2.091, 6.212, 15.097], [6.019, 4.172, 6.349], [0.948, 5.666, 8.299], [9.19, 0.416, 10.737], [9.082, 9.455, 11.394], [9.992, 1.498, 7.448], [1.018, 5.549, 11.27], [1.41, 1.772, 5.55], [3.893, 3.307, 9.747], [2.364, 9.515, 6.075], [7.235, 5.285, 6.204], [0.573, 6.771, 14.756], [4.15, 1.696, 9.797], [0.6, 7.705, 9.644], [0.971, 3.948, 10.928], [6.288, 4.632, 11.322], [4.112, 3.984, 8.266], [5.928, 7.349, 8.214], [10.37, 1.303, 5.866], [7.427, 3.472, 11.392], [0.592, 3.11, 12.198], [1.483, 3.366, 7.558], [7.929, 8.381, 15.33], [6.887, 8.041, 11.74], [8.202, 7.657, 9.505], [1.441, 8.063, 12.009], [8.346, 4.826, 5.087], [0.064, 1.567, 18.168], [3.453, 5.425, 22.102], [10.452, 0.174, 22.099], [8.748, 1.508, 20.204], [6.951, 7.952, 21.912], [5.228, 1.504, 20.209], [3.454, 4.14, 18.096], [3.383, 7.921, 19.72], [5.156, 6.888, 20.251], [1.761, 1.572, 20.251], [7.037, 6.443, 18.258], [10.452, 3.951, 23.488], [5.032, 10.477, 16.358], [8.701, 2.657, 23.859], [5.267, 4.065, 19.915], [1.702, 1.288, 22.382], [3.597, 9.869, 19.436], [5.201, 7.91, 23.867], [3.453, 3.95, 23.485], [1.892, 0.264, 16.628], [5.204, 1.287, 22.382], [8.692, 3.982, 19.763], [1.648, 6.87, 20.238], [7.001, 1.244, 18.319], [3.451, 2.698, 21.898], [8.971, 0.283, 18.443], [3.465, 1.604, 18.232], [1.706, 5.097, 23.919], [3.452, 0.172, 22.096], [8.702, 6.543, 22.399], [1.701, 2.657, 23.852], [6.831, 3.862, 17.932], [1.688, 5.492, 18.449], [8.702, 10.354, 23.916], [10.453, 5.427, 22.106], [6.981, 7.783, 19.753], [10.451, 9.207, 23.494], [1.806, 0.161, 18.64], [1.837, 5.256, 16.411], [5.202, 2.656, 23.854], [10.445, 2.702, 21.901], [8.797, 5.268, 18.183], [5.203, 5.096, 23.917], [10.348, 8.052, 19.673], [10.443, 7.954, 21.913], [8.699, 7.911, 23.874], [3.566, 6.605, 18.255], [6.951, 2.7, 21.899], [8.608, 4.859, 16.204], [8.702, 1.29, 22.384], [6.955, 2.795, 19.738], [5.204, 6.539, 22.395], [6.954, 3.949, 23.487], [5.823, 8.888, 18.42], [9.738, 9.227, 17.128], [1.765, 4.108, 19.992], [5.135, 0.291, 18.36], [3.452, 9.205, 23.491], [6.954, 5.425, 22.104], [1.703, 10.352, 23.913], [0.02, 2.884, 19.749], [5.201, 10.352, 23.914], [1.699, 7.911, 23.866], [8.704, 5.098, 23.92], [5.221, 5.304, 18.187], [3.512, 2.938, 19.809], [6.952, 9.205, 23.493], [10.36, 6.628, 18.188], [1.702, 6.54, 22.396], [6.953, 0.172, 22.099], [3.45, 7.95, 21.91], [8.742, 6.73, 20.252], [1.718, 8.56, 18.358], [0.13, 10.012, 19.594], [5.641, 8.224, 15.933], [4.866, 2.913, 15.508], [8.295, 0.511, 16.242], [10.164, 9.847, 14.655], [2.362, 2.772, 16.393], [5.599, 9.422, 13.534], [8.39, 9.14, 19.467], [0.742, 1.082, 13.222], [9.1, 5.743, 14.266], [4.483, 0.903, 14.201], [7.287, 2.654, 15.937], [0.126, 4.136, 18.112], [2.803, 5.261, 14.026], [5.374, 5.814, 16.17], [4.8, 4.762, 14.381], [1.231, 8.814, 16.065], [2.651, 10.092, 13.082], [2.386, 2.024, 14.318]]}, "structure_after_r2SCAN": {"cell_angstrom": [10.5, 10.5, 29.0], "elements": "O Si Si Si O O O Si O O O Si Si O Si O Si Si Si O Si O O Si O O O Si Si O O O O O Si O O Si O O Si O O O O Si O O Si O O O O Si O Si O O O Si Si O O Si O O O O O O O O O O O O O O O Hf O O O Hf O O O Hf O O Hf O Hf O O O O Hf O O O Hf O O Hf O O Hf Hf Hf O O O Hf O Hf O O O O O Hf Hf Hf Hf O O O Hf Hf O O Hf O O O Hf Hf Hf O Hf O O O O O La O O O La O O La La La La O O O Sm Sm O O", "tags": "00111100000110111001000110100110001110100111110011010100111110001101111012212111111212121221211121122221122121122121221212122111122212221121222111111111111111111111", "positions_angstrom": [[3.377, 3.662, 5.758], [4.443, 4.417, 6.741], [7.196, 6.615, 8.865], [9.094, 9.674, 15.369], [6.423, 5.322, 12.678], [2.433, 3.488, 10.278], [4.053, 10.207, 8.206], [3.452, 9.07, 7.203], [10.32, 10.194, 5.571], [0.429, 7.787, 6.854], [9.6, 4.135, 7.069], [2.852, 8.993, 11.944], [5.63, 8.898, 11.904], [0.727, 4.237, 5.114], [7.864, 2.654, 12.532], [5.486, 10.026, 10.667], [0.61, 7.085, 11.084], [1.226, 7.245, 8.203], [0.24, 4.218, 8.188], [3.164, 7.482, 14.958], [5.361, 7.169, 6.686], [0.87, 9.965, 8.026], [9.397, 2.346, 5.08], [8.425, 8.062, 10.975], [0.314, 0.837, 10.292], [4.699, 8.564, 6.299], [8.772, 1.411, 11.9], [9.644, 3.925, 5.482], [10.428, 0.563, 8.701], [2.909, 10.028, 10.639], [8.829, 0.262, 9.174], [4.219, 6.012, 6.619], [7.773, 5.666, 7.713], [6.551, 6.678, 5.694], [4.196, 0.106, 9.801], [4.903, 4.047, 10.849], [10.394, 3.76, 9.676], [0.819, 9.331, 6.526], [6.562, 2.093, 13.297], [2.749, 7.837, 8.041], [1.814, 3.294, 5.96], [6.753, 5.708, 10.081], [9.529, 7.018, 11.621], [4.204, 8.079, 11.809], [8.659, 3.496, 13.656], [2.138, 6.221, 14.707], [6.019, 4.172, 6.349], [0.948, 5.666, 8.299], [9.212, 0.426, 10.733], [9.116, 9.46, 11.365], [9.992, 1.498, 7.448], [1.15, 5.598, 11.129], [1.41, 1.772, 5.55], [3.938, 3.321, 9.754], [2.364, 9.515, 6.075], [7.235, 5.285, 6.204], [0.643, 6.845, 14.429], [4.274, 1.724, 9.781], [0.602, 7.758, 9.608], [1.015, 3.996, 10.893], [6.378, 4.656, 11.218], [4.112, 3.984, 8.266], [5.928, 7.349, 8.214], [10.37, 1.303, 5.866], [7.476, 3.464, 11.174], [0.536, 3.229, 12.167], [1.483, 3.366, 7.558], [8.125, 8.39, 15.043], [6.959, 7.999, 11.627], [8.269, 7.707, 9.403], [1.528, 8.077, 11.942], [8.346, 4.826, 5.087], [0.231, 1.729, 17.78], [3.659, 5.569, 21.743], [10.657, 0.318, 21.74], [8.94, 1.625, 19.836], [7.157, 8.096, 21.552], [5.419, 1.634, 19.874], [3.624, 4.326, 17.797], [3.63, 8.106, 19.331], [5.356, 6.938, 19.886], [1.932, 1.709, 19.887], [7.208, 6.653, 17.874], [10.658, 4.095, 23.128], [5.112, 10.428, 16.139], [8.906, 2.801, 23.5], [5.438, 4.179, 19.614], [1.908, 1.432, 22.022], [3.71, 10.072, 19.139], [5.407, 8.054, 23.508], [3.659, 4.093, 23.125], [2.07, 0.505, 16.21], [5.41, 1.43, 22.022], [8.887, 4.112, 19.478], [1.887, 7.046, 19.85], [7.164, 1.394, 17.964], [3.656, 2.842, 21.539], [9.148, 0.42, 18.058], [3.63, 1.764, 17.887], [1.912, 5.241, 23.559], [3.658, 0.315, 21.737], [8.908, 6.687, 22.04], [1.907, 2.801, 23.493], [7.029, 4.049, 17.69], [1.887, 5.654, 18.128], [8.908, 10.498, 23.556], [10.659, 5.571, 21.747], [7.177, 7.919, 19.425], [10.657, 9.35, 23.135], [1.964, 0.31, 18.243], [1.992, 5.363, 16.093], [5.408, 2.8, 23.494], [10.65, 2.846, 21.541], [8.991, 5.434, 17.939], [5.408, 5.24, 23.558], [10.561, 8.205, 19.292], [10.649, 8.098, 21.554], [8.905, 8.055, 23.514], [3.809, 6.821, 17.835], [7.157, 2.844, 21.54], [8.784, 4.966, 15.993], [8.907, 1.434, 22.025], [7.15, 2.92, 19.413], [5.41, 6.682, 22.036], [7.159, 4.093, 23.128], [5.876, 9.02, 18.278], [9.976, 9.38, 16.742], [1.952, 4.266, 19.683], [5.276, 0.44, 18.082], [3.658, 9.349, 23.132], [7.16, 5.569, 21.744], [1.909, 10.496, 23.553], [0.208, 3.017, 19.408], [5.407, 10.496, 23.554], [1.905, 8.055, 23.506], [8.91, 5.242, 23.56], [5.405, 5.443, 17.948], [3.671, 3.085, 19.472], [7.158, 9.348, 23.134], [10.566, 6.788, 17.834], [1.908, 6.684, 22.036], [7.159, 0.316, 21.74], [3.656, 8.094, 21.551], [8.949, 6.858, 19.878], [1.944, 8.74, 17.948], [0.306, 10.162, 19.215], [5.779, 8.198, 15.764], [4.983, 2.939, 15.409], [8.373, 0.552, 15.898], [10.245, 9.968, 14.25], [2.458, 2.924, 16.081], [5.73, 9.423, 13.407], [8.575, 9.252, 19.03], [0.947, 1.18, 12.989], [9.011, 6.006, 14.112], [4.625, 0.937, 14.101], [7.402, 2.81, 15.71], [0.317, 4.309, 17.829], [2.721, 5.182, 13.642], [5.584, 5.832, 15.865], [4.794, 4.75, 14.102], [1.515, 8.97, 15.537], [2.711, 9.939, 13.24], [2.654, 2.192, 13.933]]}, "notes_on_the_results": {"known_limit": "Where our DFT code holds a lanthanide's 4f shell in the core, it uses pslibrary's PAW files with an added f projector. That projector was set by agreement with VASP, so a repeat in VASP isn't wholly independent. "}, "run_times": ["melt and quench of 2 cells with the learned potential PET-MAD, 64 runs (164 atoms): 2,258 to 6,462 s each on 4 vCPUs (AMD EPYC, Intel Xeon).", "r²SCAN relaxation in our DFT code, 128 runs (164 atoms): 135 to 974 s each on 16 vCPUs (AMD EPYC, Intel Xeon).", "HSE06 single point in our DFT code, 4 runs (164 atoms): 419 to 680 s each on 16 vCPUs (AMD EPYC, Intel Xeon)."]}